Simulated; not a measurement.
{"formula": "Ca2Y5Fe2", "space_group": "Cmce", "property": "magnetic ground state among collinear orders", "method": {"name": "r²SCAN", "program": "dft", "known_error": "On metals of V to Ni other than oxides and halides in our tests, it told rightly whether a magnet has a net moment or is an antiferromagnet in 82 of 96, made strong magnets' net moments 14% too large on average, and gave moments to 13 of 22 that have no magnetic order. Its competing phases and elements may have used any of our builds. Put on one zero, their energies agreed within 0.13 meV per atom in nine of ten, but about one magnetic run in fifty ended in another state."}, "notes": ["The moments are spins alone, and a site's is that within a sphere whose radius is about 0.4 of its atom's shortest bond.", "A label such as Y2 counts that element's sites, in the structure's order.", "r²SCAN puts the magnetic metals Cr, Fe and Co too low in energy beside many of their compounds, so one that has been made can seem unstable, most of all where that element is among its competing phases.", "Plain r²SCAN's moments in the antiferromagnetic metals that we tested were about right where the measured ones are large, but 1 to 2 μB too high where those are about 2 μB or less. Plain r²SCAN also gives moments, small or large, to many metals that have no magnetic order."], "caution": "Some of these results are doubtful; see the notes after them.", "structure": {"cell": {"a": 20.384, "b": 7.392, "c": 7.365}, "sites": [["Ca", "8d", 0.2328, 0, 0], ["Y", "4a", 0, 0, 0], ["Y", "16g", 0.1003, 0.1825, 0.3188], ["Fe", "8f", 0, 0.1074, 0.6074]], "relaxed_in": "r²SCAN", "starting_structure": "a calculated one from the Alexandria database"}, "values": {"magnetic_order": "antiferromagnetic", "kind_of_order_is_decided_in_this_method": true, "net_moment_μB_per_formula_unit": 0.0, "site_moments_μB": {"Ca": [0.06, -0.06, 0.03, -0.03], "Y2": {"from": -0.3, "to": 0.3}, "Fe": [2.41, -2.41]}, "list_of_orders": [{"order": "the ground state's order (spins opposed in none of the Fe–Fe pairs at 2.27 Å, half at 4.23 Å and half at 10.39 Å)", "energy_meV_per_magnetic_atom": -11.7}, {"order": "parallel spins", "energy_meV_per_magnetic_atom": 0}, {"order": "spins opposed in none of the Fe–Fe pairs at 2.27 Å, none at 4.23 Å and all at 10.39 Å", "energy_meV_per_magnetic_atom": 13.8}, {"order": "spins opposed in none of the Fe–Fe pairs at 2.27 Å, all at 4.23 Å and all at 10.39 Å", "energy_meV_per_magnetic_atom": 72}, {"order": "spins opposed in all of the Fe–Fe pairs at 2.27 Å, half at 4.23 Å and none at 10.39 Å", "energy_meV_per_magnetic_atom": 132}]}, "ground_state": {"method": "r²SCAN", "program": "dft", "energy_above_hull_meV_per_atom": 117}, "notes_on_the_results": {"notes": ["By their coarse meshes of k-points, the list's energies can be several meV off.", "Spins are parallel out to 2.24 Å, and opposed in half of the Fe–Fe pairs at 4.25 Å and in all at 6.00 Å. The spins form alternating (111) layers, 1.1 to 2.9 Å apart.", "This is the lowest state found from 12 collinear starts. The list's distances and energies, per Fe, are from rougher runs with fewer k-points, on the structure relaxed from parallel spins. With the two compared states relaxed and with the full k-points, this state lies 24 meV per Fe below parallel spins. The list leaves out further states, from +75 up.", "In its magnetic order, a distortion strains the crystal by up to 0.8% and shifts atoms by up to 0.06 Å, which is averaged out in the structure that is given."]}}